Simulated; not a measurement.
{"formula": "MgHf3Zr2N6", "space_group": "C2/m", "property": "Bader charges", "method": {"name": "r²SCAN, with Bader's analysis of the density", "program": "our DFT code", "known_error": "In our tests on over 100 crystals, our DFT code's and VASP's mean charges of an element differed by 0.01 e in the median, and by about 0.3 e at most, in perchlorates, where our DFT code's match a calculation with all the electrons."}, "notes": ["A Bader charge is not an oxidation state: in a salt it's usually smaller, and in an alloy it also counts how the atoms share the space.", "Our own script averages the atoms' charges, and gives any maximum of the density on a bond between two like atoms of a non-metal or metalloid to those atoms.", "Electrons between the atoms, as in an electride, count as an atom's unless the density has a maximum there.", "The values leave out spin–orbit coupling."], "structure": {"cell": {"a": 13.975, "b": 3.199, "c": 6.403, "beta": 103.23}, "sites": [["Mg", "2a", 0, 0, 0], ["Hf", "2c", 0, 0, 0.5], ["Hf", "4i", 0.3361, 0, 0.167], ["Zr", "4i", 0.3317, 0, 0.6623], ["N", "4i", 0.1616, 0, 0.5916], ["N", "4i", 0.1664, 0, 0.0762], ["N", "4i", 0.499, 0, 0.2519]], "relaxed_in": "r²SCAN", "starting_structure": "a calculated one from the Alexandria database"}, "values": {"mean_charges_e": {"Mg": 1.73, "Hf": 2.18, "Zr": 1.91, "N": -2.01}, "mean_basin_volumes_Å3": {"Mg": 4.8, "Hf": 10.7, "Zr": 11.8, "N": 13.2}}, "ground_state": {"method": "r²SCAN", "program": "our DFT code", "energy_above_hull_meV_per_atom": 28, "magnetic_order": "none"}, "run_times": {"this_property": ["Our DFT code, r²SCAN single point with Bader charges (12 atoms, 756 k-points): 17 s on 16 vCPUs (AMD EPYC)."]}}